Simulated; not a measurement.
{"formula": "La8Bi4SbTe3", "space_group": "R-3m", "property": "surface energy and work function", "of": {"face": "(1 0 -1 1)", "terminations": ["half a plane of La, with Bi2SbTe at 1.88 Å beneath it as cut", "half a plane of La, with Bi2Te2 at 1.91 Å beneath it as cut"]}, "method": {"name": "r²SCAN+rVV10 on a slab", "program": "dft", "known_error": "In our r²SCAN tests, work functions were 0.2 eV too low on average and up to 0.7 (37 faces of 16 crystals), and five elements' mean surface energies within 21% of measurement; compounds' are untested."}, "notes": ["The surface stress is rough: in our test on one face of a metal, it went from 0.8 to 1.9 N/m with the mesh and the thickness.", "The cut leaves half of one plane on each side, and a face that ends in a whole plane can have very different values.", "The slab's two sides differ, so its energy and stress are their means, and any pair of numbers is in the order of the terminations.", "The slab is bare and stoichiometric. A learned potential (PET-OMat) chose its cut and starting positions, from which r²SCAN+rVV10 relaxed it, with its middle held. A reconstruction may have been missed, and no other thickness was tried.", "The values leave out spin–orbit coupling."], "structure": {"cell": {"a": 9.277, "c": 22.65}, "sites": [["La", "6c", 0, 0, 0.251], ["La", "18h", 0.1649, 0.8351, 0.5833], ["Bi", "3a", 0, 0, 0], ["Bi", "9e", 0.5, 0, 0], ["Sb", "3b", 0, 0, 0.5], ["Te", "9d", 0.5, 0, 0.5]], "relaxed_in": "r²SCAN+rVV10", "starting_structure": "a calculated one from the Alexandria database", "slab": {"atoms": 32, "thickness_A": 15.1, "surface_cell": {"a": 9.26, "b": 9.26, "gamma": 119.9}}}, "values": {"mean_surface_energy_J_per_m2": 1.26, "work_function_eV": [1.98, 2.22], "mean_tensile_surface_stress_averaged_over_directions_N_per_m": -0.1, "outer_atoms_move_out_from_slab_middle_A": [{"La": -0.41}, {"La": -0.42}]}, "ground_state": {"method": "r²SCAN+rVV10", "program": "dft", "energy_above_hull_meV_per_atom": 4, "magnetic_order": "none"}, "notes_on_the_results": {"notes": ["The cut breaks 8.1 La–Te (3.29 Å), 5.4 La–Bi (3.26 to 3.30 Å) and 2.7 La–Sb (3.25 Å) bonds per nm², for the two new faces together.", "Another cut of this face gives 1.25 J/m², as the mean of its two sides."]}, "run_times": {"this_property": ["The learned potential PET-OMat, first guess at the structure, which DFT may not use (16 atoms): 12 s on 4 vCPUs (AMD EPYC).", "The learned potential PET-OMat, screening and relaxations of candidate slabs, 3 runs (at most 112 atoms): from 24 s (1 face) to 1.8 min (13 faces) on 16 vCPUs, summing to 2.8 min.", "r²SCAN+rVV10 relaxation in a fixed cell, 4 runs (32 atoms, 16 k-points, cell with vacuum): from 1.9 min (5 steps) to 2.7 min (6 steps) on 16 vCPUs (Intel Xeon), summing to 9.2 min.", "r²SCAN+rVV10 single point, 7 runs: from 34 s (16 atoms, 324 k-points) to 2.8 min (32 atoms, 36 k-points, cell with vacuum) on 16 vCPUs (Intel Xeon), summing to 13 min.", "Together these used 6.7 vCPU-hours.", "These runs were for 4 cuts of its faces together."]}}